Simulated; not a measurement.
{"formula": "C8H13I2NO", "space_group": "P2_1", "property": "Bader charges", "method": {"name": "r²SCAN+rVV10, with Bader's analysis of the density", "program": "our DFT code", "known_error": "In our tests on over 100 crystals, our DFT code's and VASP's mean charges of an element differed by 0.01 e in the median, and by about 0.3 e at most, in perchlorates, where our DFT code's match a calculation with all the electrons."}, "notes": ["Sites are numbered by element in the order of the structure's list, and are given only where an element's atoms differ by 0.05 e or more.", "A Bader charge is not an oxidation state: in a salt it's usually smaller, and in an alloy it also counts how the atoms share the space.", "Our own script averages the atoms' charges, and gives any maximum of the density on a bond between two like atoms of a non-metal or metalloid to those atoms.", "The values leave out spin–orbit coupling.", "The remaining notes are on the crystal's structure and ground state.", "In a crystal of molecules, the gap in r²SCAN+rVV10 was typically 35 to 45% narrower than by G₀W₀ in our tests.", "With spin–orbit coupling a gap in r²SCAN+rVV10 is usually too narrow, so it needn't be nearer the real one than the gap without."], "values": {"mean_charges_e": {"C": 0.15, "H": 0.12, "O": -1.2, "N": -1.07, "I": -0.26}, "charges_of_unlike_sites_e": {"C1": -0.03, "C2": 0.28, "C3": 1.01, "C4": 0.02, "C5": -0.33, "C6": 0.0, "C7": 0.26, "C8": 0.01, "H1": 0.07, "H2": 0.06, "H3": 0.46, "H4": 0.46, "H5": 0.06, "H6": 0.14, "H7": 0.02, "H8": 0.07, "H9": 0.05, "H10": 0.04, "H11": 0.07, "H12": 0.01, "H13": 0.05, "I1": -0.67, "I2": 0.16}, "mean_basin_volumes_Å3": {"C": 9.1, "H": 6.2, "O": 17.9, "N": 10.4, "I": 50.0}}, "structure": {"cell": {"a": 8.616, "b": 7.344, "c": 9.227, "beta": 96.38}, "sites": [["C", "2a", 0.0153, 0, 0.1941], ["C", "2a", 0.1449, 0.0124, 0.3183], ["C", "2a", 0.1436, 0.5024, 0.7517], ["C", "2a", 0.2854, 0.5116, 0.8552], ["C", "2a", 0.2896, 0.5112, 0.0001], ["C", "2a", 0.3102, 0.0147, 0.275], ["C", "2a", 0.3118, 0.7936, 0.4633], ["C", "2a", 0.4077, 0.9509, 0.414], ["H", "2a", 0.0251, 0.115, 0.1204], ["H", "2a", 0.0264, 0.8766, 0.1293], ["H", "2a", 0.0805, 0.7426, 0.3726], ["H", "2a", 0.0934, 0.8874, 0.5126], ["H", "2a", 0.1264, 0.1317, 0.3853], ["H", "2a", 0.1879, 0.5047, 0.06], ["H", "2a", 0.3205, 0.9193, 0.1853], ["H", "2a", 0.3276, 0.7666, 0.5799], ["H", "2a", 0.3309, 0.6682, 0.4046], ["H", "2a", 0.3411, 0.1502, 0.2389], ["H", "2a", 0.3925, 0.5172, 0.8038], ["H", "2a", 0.4151, 0.0592, 0.4959], ["H", "2a", 0.4737, 0.409, 0.6011], ["O", "2a", 0.1562, 0.4954, 0.6207], ["N", "2a", 0.1452, 0.8501, 0.4209], ["I", "2a", 0.0712, 0.9958, 0.7639], ["I", "2a", 0.4945, 0.0193, 0.872]], "relaxed_in": "r²SCAN+rVV10", "starting_structure": "a measured one from the Crystallography Open Database"}, "ground_state": {"method": "r²SCAN+rVV10", "program": "our DFT code", "energy_above_hull_meV_per_atom": 169, "magnetic_order": "none"}, "notes_on_the_results": {"notes": ["The basins leave out 3% of the cell, where the density is under 0.001 electrons per bohr³."]}, "run_times": {"this_property": ["Our DFT code, r²SCAN+rVV10 single point with Bader charges (50 atoms, 72 k-points): 38 s on 16 vCPUs (AMD EPYC)."]}}